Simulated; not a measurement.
{"material": "amorphous Ti₀.₉Sm₀.₁O₁.₁₉N₀.₅₁ on monolayer MoS₂", "family": "amorphous insulators on monolayer channels", "design": {"channel": "MoS2", "host": "Ti", "guest": "Sm", "share": 0.1, "nitrogen": 0.3}, "what": "one periodic stack of amorphous Ti₀.₉Sm₀.₁O₁.₁₉N₀.₅₁ and monolayer MoS₂, with two interfaces", "formula": "Mo12Sm4Ti37H8N22O51S24", "method": "A stack is periodic, with one perfect trigonal prismatic sheet of 12 formula units between the two faces of a film of the insulator. The film was melted and quenched alone by the learned potential PET-MAD, with every mass set to 25 u, and four hydrogens on each face, which extra anions balance (two H₂O in an oxide). Restraints kept it within 21 Å, the anions apart, and each hydrogen on an anion near its face. That potential, with D3's dispersion, laid the sheet on the film and set the stack's height. Then r²SCAN+rVV10 relaxed its atoms for up to about eight steps at Γ, and r²SCAN at one other k-point lined up the sheet and the film's middle by the potentials at their atoms. The insulator's edges are medians over 6 cells of the glass alone, which PET-MAD quenched and r²SCAN relaxed. They are from PBE0 with 1/ε∞ of exact exchange, in one snapshot of PET-MAD's zero-point and 300 K vibrations. The sheet is cut from the 2H crystal, as r²SCAN+rVV10 relaxes that. Its edges are the free sheet's in HSE06, each moved as spin–orbit coupling moves r²SCAN's. The code is our DFT code, but for the crystal, the spin–orbit shifts and the glass's ε∞, which are VASP's.", "check_against_measurements": {"summary": "This method failed its check, against 20 barriers for holes by photoemission on MoS₂ and WS₂ of one or more layers. A change of insulator was 1.31 eV off (root mean square), where 0.5 was allowed and predicting no change gives 1.28. The values were 1.0 eV off, and the worst, one each of TiO₂ and ZnO, 2.5 eV. Three changes of channel on silica were 0.95 eV off, against 0.57. Six conduction edges by internal photoemission were from 0.4 eV too low to 1.4 eV too high. These figures are from before hydrogen was tethered to the anions in the melt. The channel's gap, which the barrier for electrons subtracts, is unchecked, as are the density, the permittivity and the bonds.", "properties": {}}, "known_limit": "Where our DFT code holds a lanthanide's 4f shell in the core, it uses pslibrary's PAW files with an added f projector. That projector was set by agreement with VASP, so a repeat in VASP isn't wholly independent.", "caveats": ["The barriers rest on the dipoles of the film's faces, which the potential and the assumed amount of hydrogen set, and the standard errors leave that out. The potential feels no long-range field, and nothing keeps a film unpolarised. So a stack's barriers are for the film's middle, between faces whose own can differ by 2 eV. An insulator that is grown on a sheet may meet it quite differently, and its screening of the sheet's gap isn't included.", "A stack has a gap if r²SCAN gives it over 0.3 eV at its one k-point. The others are averaged in, and the mean is unsound if they are the majority.", "The learned potential treated Sm as Y. DFT has Sm with its 4f shell in the core, so the edges leave out any 4f levels.", "By our own rule, a cell is partly crystallised if its cations' strongest Bragg peak is over half a perfect crystal's. Glassy ones have 0.15 to 0.4 of it, and some lie between.", "The hybrid's gaps of these glasses can miss those of real films by about 2 eV either way. Silica's is 9.9 eV against a measured 8.9 (Afanas'ev and Stesmans, 2000).", "The quick quench leaves defects in some films, such as molecules of water, or silicon with under four anions."], "against_photoemission": "This very pair wasn't compared. In the check's TiO₂ on monolayer MoS₂, the barrier for holes is within 0.1 eV of one group's measured value. In the check's TiO₂ on multilayer MoS₂, the barrier for holes is 2.49 eV above one group's measured value. Those two groups' measurements conflict by about 2.5 eV, once the calculated change with thickness is allowed for. Nitrogen moves the valence edge, and this design may miss by another amount.", "this_stack": {"electron_barrier_ev": 0.535, "hole_barrier_ev": 0.618, "r2scan_gap_at_one_k_point_ev": 1.857}, "mean_of_all_stacks": {"electron_barrier_ev": 0.571, "hole_barrier_ev": 0.584, "percent_with_a_gap": 93.75}, "partly_crystallised": false, "strongest_bragg_peak_of_the_cations": 0.408, "closest_pair_across_without_hydrogen": {"atoms": "S–O", "angstrom": 2.91}, "hydrogens_on_no_anion": 0, "oxygens_with_two_or_more_hydrogens": 1, "quench_ps": 14.4, "structure_from_learned_potential": {"lattice_angstrom": [[11.0, 0.0, 0.0], [-5.5, 9.526, 0.0], [0.0, 0.0, 21.94]], "sites_fractional": [["Mo", 0.1824, 0.6578, 0.0629], ["S", 0.8541, 0.33, 0.9942], ["S", 0.8504, 0.3273, 0.1336], ["Mo", 0.3486, 0.9916, 0.0609], ["S", 0.0168, 0.6595, 0.9917], ["S", 0.017, 0.6609, 0.1339], ["Mo", 0.1839, 0.1606, 0.0618], ["S", 0.8515, 0.8282, 0.9907], ["S", 0.8496, 0.8263, 0.1326], ["Mo", 0.3492, 0.4927, 0.0612], ["S", 0.0178, 0.1612, 0.9912], ["S", 0.0183, 0.1603, 0.1335], ["Mo", 0.5181, 0.827, 0.0605], ["S", 0.1829, 0.4932, 0.991], ["S", 0.1839, 0.4925, 0.133], ["Mo", 0.5164, 0.3297, 0.0608], ["S", 0.1828, 0.9931, 0.9905], ["S", 0.1844, 0.9939, 0.1326], ["Mo", 0.684, 0.6599, 0.0607], ["S", 0.3491, 0.3264, 0.99], ["S", 0.3504, 0.3277, 0.1323], ["Mo", 0.8521, 0.9947, 0.0621], ["S", 0.5163, 0.6595, 0.9898], ["S", 0.5184, 0.6611, 0.1309], ["Mo", 0.685, 0.1605, 0.0618], ["S", 0.3473, 0.8232, 0.9914], ["S", 0.3527, 0.8269, 0.1316], ["Mo", 0.8504, 0.4952, 0.0631], ["S", 0.5171, 0.1614, 0.9908], ["S", 0.5155, 0.1628, 0.13], ["Mo", 0.017, 0.8265, 0.0622], ["S", 0.6849, 0.4937, 0.9904], ["S", 0.682, 0.4942, 0.1325], ["Mo", 0.0193, 0.3272, 0.0629], ["S", 0.687, 0.9958, 0.9912], ["S", 0.6845, 0.9934, 0.1322], ["Ti", 0.2846, 0.389, 0.4424], ["O", 0.0322, 0.7204, 0.3875], ["O", 0.9056, 0.8827, 0.3736], ["Ti", 0.2245, 0.4524, 0.8066], ["Ti", 0.2241, 0.49, 0.3242], ["N", 0.7084, 0.0423, 0.4091], ["O", 0.908, 0.1989, 0.7275], ["O", 0.3727, 0.4734, 0.3524], ["N", 0.8011, 0.7081, 0.5333], ["O", 0.05, 0.4357, 0.5384], ["O", 0.7442, 0.2607, 0.8678], ["Ti", 0.8847, 0.7879, 0.7286], ["O", 0.0026, 0.79, 0.2761], ["Ti", 0.1119, 0.6025, 0.4172], ["O", 0.0301, 0.3874, 0.8291], ["O", 0.8505, 0.9386, 0.7172], ["Ti", 0.9514, 0.9094, 0.5593], ["Ti", 0.9508, 0.5521, 0.7031], ["Ti", 0.4575, 0.8921, 0.5857], ["O", 0.6346, 0.1224, 0.7671], ["N", 0.0047, 0.9196, 0.7999], ["Ti", 0.3202, 0.2153, 0.6465], ["N", 0.5803, 0.8363, 0.5573], ["Ti", 0.3748, 0.5303, 0.6318], ["Ti", 0.7207, 0.3945, 0.3683], ["O", 0.2167, 0.0358, 0.7013], ["Ti", 0.1457, 0.8666, 0.6412], ["Ti", 0.6027, 0.6784, 0.5207], ["O", 0.5008, 0.955, 0.8934], ["N", 0.1602, 0.2538, 0.756], ["Ti", 0.3733, 0.7706, 0.2883], ["Ti", 0.1947, 0.9522, 0.7742], ["O", 0.9344, 0.8094, 0.6389], ["O", 0.305, 0.6398, 0.8116], ["N", 0.329, 0.5985, 0.2539], ["Ti", 0.0095, 0.2418, 0.5414], ["N", 0.958, 0.5983, 0.5009], ["Ti", 0.564, 0.2191, 0.5198], ["N", 0.2198, 0.6708, 0.3417], ["O", 0.0393, 0.651, 0.6156], ["Ti", 0.1112, 0.3308, 0.6875], ["Ti", 0.9082, 0.7135, 0.4571], ["O", 0.6681, 0.6924, 0.329], ["Ti", 0.3884, 0.1678, 0.3866], ["O", 0.4548, 0.0503, 0.3651], ["Ti", 0.8459, 0.5834, 0.5784], ["Ti", 0.3676, 0.2957, 0.7855], ["O", 0.6543, 0.8215, 0.8647], ["O", 0.3187, 0.5207, 0.7146], ["N", 0.0634, 0.7482, 0.728], ["N", 0.6805, 0.8144, 0.4514], ["O", 0.8819, 0.1094, 0.835], ["O", 0.1776, 0.2845, 0.5072], ["Sm", 0.5115, 0.1239, 0.8486], ["O", 0.59, 0.0319, 0.6424], ["N", 0.476, 0.5193, 0.4654], ["Ti", 0.9141, 0.2366, 0.3627], ["Ti", 0.8595, 0.2709, 0.8017], ["O", 0.7884, 0.5182, 0.6613], ["Ti", 0.0673, 0.036, 0.4066], ["N", 0.4589, 0.3349, 0.7029], ["Ti", 0.2451, 0.0225, 0.5282], ["O", 0.5527, 0.0443, 0.524], ["Sm", 0.7903, 0.0393, 0.6479], ["O", 0.0508, 0.3322, 0.3075], ["Ti", 0.1577, 0.6256, 0.5539], ["Ti", 0.7026, 0.985, 0.4957], ["Ti", 0.8495, 0.3831, 0.4882], ["O", 0.7967, 0.5171, 0.2983], ["N", 0.5304, 0.3492, 0.3617], ["O", 0.392, 0.1469, 0.4708], ["O", 0.1974, 0.0045, 0.3551], ["O", 0.2347, 0.6911, 0.4768], ["O", 0.54, 0.5789, 0.5958], ["N", 0.6716, 0.2955, 0.451], ["O", 0.5489, 0.8591, 0.3248], ["O", 0.987, 0.1489, 0.4103], ["Ti", 0.1534, 0.8323, 0.3185], ["Ti", 0.9717, 0.086, 0.7756], ["O", 0.5181, 0.8259, 0.7287], ["O", 0.176, 0.4631, 0.4139], ["O", 0.8411, 0.2095, 0.5037], ["N", 0.7595, 0.5807, 0.4067], ["O", 0.5621, 0.3464, 0.8085], ["O", 0.2473, 0.221, 0.4024], ["Sm", 0.2696, 0.6982, 0.72], ["N", 0.7163, 0.6371, 0.754], ["O", 0.9753, 0.2389, 0.6228], ["O", 0.3505, 0.925, 0.778], ["N", 0.0628, 0.9366, 0.4812], ["O", 0.7503, 0.2513, 0.3298], ["Ti", 0.6544, 0.4431, 0.7393], ["O", 0.5643, 0.0701, 0.2481], ["O", 0.4148, 0.1887, 0.5813], ["N", 0.2454, 0.3347, 0.6278], ["Ti", 0.6166, 0.0585, 0.3428], ["N", 0.8722, 0.0202, 0.5511], ["N", 0.3109, 0.6574, 0.6035], ["O", 0.8186, 0.0616, 0.3085], ["O", 0.734, 0.3883, 0.5578], ["Sm", 0.5384, 0.6784, 0.798], ["O", 0.8254, 0.4215, 0.7589], ["O", 0.2984, 0.8792, 0.2626], ["O", 0.9297, 0.4178, 0.4063], ["O", 0.3007, 0.1154, 0.8226], ["N", 0.1428, 0.0217, 0.595], ["Ti", 0.5068, 0.9825, 0.7215], ["O", 0.3333, 0.8885, 0.662], ["N", 0.3758, 0.441, 0.8315], ["O", 0.0736, 0.4847, 0.7015], ["Ti", 0.8398, 0.6837, 0.3275], ["Ti", 0.5576, 0.5337, 0.3859], ["Ti", 0.7214, 0.8786, 0.3735], ["O", 0.2516, 0.8699, 0.5581], ["H", 0.4021, 0.5805, 0.234], ["H", 0.6068, 0.1636, 0.2313], ["H", 0.8454, 0.07, 0.2662], ["H", 0.4617, 0.0268, 0.2441], ["H", 0.7302, 0.9178, 0.8643], ["H", 0.9657, 0.8795, 0.8421], ["H", 0.5355, 0.8902, 0.8872], ["H", 0.7931, 0.296, 0.9062]]}, "structure_after_r2scan": {"lattice_angstrom": [[11.0, 0.0, 0.0], [-5.5, 9.526, 0.0], [0.0, 0.0, 21.94]], "sites_fractional": [["Mo", 0.2091, 0.6553, 0.0625], ["S", 0.8788, 0.3246, 0.9926], ["S", 0.8768, 0.3233, 0.1336], ["Mo", 0.3753, 0.9884, 0.0613], ["S", 0.0432, 0.6567, 0.9911], ["S", 0.043, 0.6564, 0.134], ["Mo", 0.2105, 0.1565, 0.0617], ["S", 0.8784, 0.8243, 0.9908], ["S", 0.876, 0.8227, 0.1333], ["Mo", 0.3757, 0.4898, 0.0614], ["S", 0.0439, 0.156, 0.9905], ["S", 0.0443, 0.1562, 0.1335], ["Mo", 0.5434, 0.8235, 0.0613], ["S", 0.2089, 0.4894, 0.9902], ["S", 0.2085, 0.4876, 0.1325], ["Mo", 0.5434, 0.3264, 0.0604], ["S", 0.2088, 0.9888, 0.9903], ["S", 0.2106, 0.9902, 0.1332], ["Mo", 0.7103, 0.6574, 0.0611], ["S", 0.3753, 0.3236, 0.9896], ["S", 0.3771, 0.3244, 0.1327], ["Mo", 0.8773, 0.99, 0.0622], ["S", 0.5423, 0.6562, 0.9901], ["S", 0.5434, 0.6566, 0.1323], ["Mo", 0.7104, 0.157, 0.062], ["S", 0.3742, 0.8204, 0.9908], ["S", 0.3774, 0.8228, 0.1326], ["Mo", 0.8763, 0.4909, 0.0624], ["S", 0.5426, 0.157, 0.9902], ["S", 0.5424, 0.1602, 0.1304], ["Mo", 0.0435, 0.8232, 0.0626], ["S", 0.7117, 0.4921, 0.9897], ["S", 0.7089, 0.4911, 0.1327], ["Mo", 0.0438, 0.3222, 0.0619], ["S", 0.712, 0.9918, 0.9917], ["S", 0.7103, 0.9901, 0.1332], ["Ti", 0.2647, 0.3812, 0.4411], ["O", 0.019, 0.7163, 0.3867], ["O", 0.8904, 0.8783, 0.3668], ["Ti", 0.2401, 0.4697, 0.8089], ["Ti", 0.2107, 0.4856, 0.3221], ["N", 0.6961, 0.0329, 0.4105], ["O", 0.9088, 0.2067, 0.7341], ["O", 0.3533, 0.4626, 0.3516], ["N", 0.7894, 0.6983, 0.5356], ["O", 0.0292, 0.4326, 0.5468], ["O", 0.7534, 0.2818, 0.8663], ["Ti", 0.8757, 0.8078, 0.7338], ["O", 0.9864, 0.7795, 0.2739], ["Ti", 0.0929, 0.5937, 0.4164], ["O", 0.0415, 0.4249, 0.8172], ["O", 0.8106, 0.9357, 0.7485], ["Ti", 0.9294, 0.9013, 0.5626], ["Ti", 0.9454, 0.5716, 0.696], ["Ti", 0.4506, 0.8899, 0.5824], ["O", 0.6366, 0.1347, 0.7605], ["N", 0.0154, 0.9383, 0.8025], ["Ti", 0.3248, 0.233, 0.6458], ["N", 0.5613, 0.8233, 0.5504], ["Ti", 0.3662, 0.5351, 0.6355], ["Ti", 0.7037, 0.387, 0.3663], ["O", 0.2263, 0.0585, 0.6979], ["Ti", 0.1552, 0.8775, 0.6409], ["Ti", 0.5872, 0.6694, 0.5183], ["O", 0.5269, 0.9457, 0.8787], ["N", 0.1615, 0.2635, 0.761], ["Ti", 0.3601, 0.7684, 0.2898], ["Ti", 0.1993, 0.978, 0.7723], ["O", 0.8882, 0.8565, 0.6486], ["O", 0.3189, 0.6562, 0.8186], ["N", 0.3247, 0.6001, 0.2538], ["Ti", 0.9975, 0.2431, 0.5467], ["N", 0.9386, 0.5865, 0.4957], ["Ti", 0.5475, 0.2105, 0.5205], ["N", 0.2057, 0.6652, 0.3416], ["O", 0.0232, 0.6725, 0.6104], ["Ti", 0.1049, 0.3372, 0.6929], ["Ti", 0.8902, 0.7072, 0.4555], ["O", 0.6503, 0.6828, 0.3261], ["Ti", 0.3746, 0.161, 0.388], ["O", 0.4349, 0.0382, 0.3655], ["Ti", 0.829, 0.5675, 0.5723], ["Ti", 0.3736, 0.3094, 0.7867], ["O", 0.707, 0.8343, 0.8813], ["O", 0.2935, 0.5192, 0.7191], ["N", 0.0597, 0.7681, 0.7218], ["N", 0.6805, 0.8081, 0.4513], ["O", 0.9061, 0.151, 0.8486], ["O", 0.1576, 0.2815, 0.5067], ["Sm", 0.5156, 0.1255, 0.8488], ["O", 0.5881, 0.023, 0.6386], ["N", 0.458, 0.5146, 0.4634], ["Ti", 0.9021, 0.2358, 0.3565], ["Ti", 0.8669, 0.3058, 0.7965], ["O", 0.7763, 0.5288, 0.6571], ["Ti", 0.0501, 0.0288, 0.4021], ["N", 0.4575, 0.3593, 0.7016], ["Ti", 0.2147, 0.9973, 0.5196], ["O", 0.5438, 0.0397, 0.523], ["Sm", 0.7867, 0.0169, 0.6574], ["O", 0.036, 0.3323, 0.3013], ["Ti", 0.1461, 0.6251, 0.5553], ["Ti", 0.6956, 0.9794, 0.4955], ["Ti", 0.8309, 0.3696, 0.4846], ["O", 0.7778, 0.5072, 0.2966], ["N", 0.5129, 0.3416, 0.3612], ["O", 0.372, 0.1324, 0.4729], ["O", 0.1826, 0.0005, 0.3531], ["O", 0.2172, 0.674, 0.4766], ["O", 0.5237, 0.5763, 0.5945], ["N", 0.6518, 0.2837, 0.449], ["O", 0.5317, 0.849, 0.3295], ["O", 0.9758, 0.146, 0.4015], ["Ti", 0.1371, 0.8258, 0.3169], ["Ti", 0.9708, 0.1036, 0.7884], ["O", 0.5139, 0.835, 0.7283], ["O", 0.153, 0.451, 0.4106], ["O", 0.8334, 0.2049, 0.5019], ["N", 0.7422, 0.574, 0.4042], ["O", 0.5628, 0.3473, 0.8029], ["O", 0.2337, 0.2128, 0.4047], ["Sm", 0.2593, 0.7072, 0.7277], ["N", 0.7153, 0.6471, 0.7572], ["O", 0.9712, 0.2237, 0.6293], ["O", 0.3493, 0.9398, 0.7763], ["N", 0.0386, 0.9227, 0.4767], ["O", 0.732, 0.2424, 0.3282], ["Ti", 0.6526, 0.4588, 0.7363], ["O", 0.5502, 0.047, 0.2495], ["O", 0.4203, 0.2049, 0.5844], ["N", 0.2369, 0.3438, 0.6288], ["Ti", 0.6002, 0.0503, 0.3461], ["N", 0.8625, 0.0191, 0.5496], ["N", 0.298, 0.6589, 0.6057], ["O", 0.7957, 0.052, 0.3067], ["O", 0.7203, 0.3722, 0.5562], ["Sm", 0.5613, 0.7225, 0.8088], ["O", 0.8238, 0.4383, 0.7545], ["O", 0.2804, 0.8713, 0.2608], ["O", 0.9109, 0.4097, 0.4029], ["O", 0.3035, 0.129, 0.8243], ["N", 0.1297, 0.0068, 0.5906], ["Ti", 0.5058, 0.9933, 0.7177], ["O", 0.3312, 0.899, 0.6601], ["N", 0.3934, 0.4588, 0.8319], ["O", 0.0566, 0.4944, 0.6912], ["Ti", 0.8222, 0.6753, 0.3246], ["Ti", 0.5403, 0.5269, 0.3838], ["Ti", 0.7076, 0.8711, 0.3723], ["O", 0.2471, 0.8632, 0.5543], ["H", 0.4093, 0.59, 0.2423], ["H", 0.6057, 0.1399, 0.232], ["H", 0.806, 0.0509, 0.263], ["H", 0.4504, 0.0184, 0.2442], ["H", 0.7722, 0.9338, 0.8782], ["H", 0.9772, 0.8965, 0.8447], ["H", 0.5836, 0.9084, 0.8945], ["H", 0.8013, 0.276, 0.9026]]}, "definitions": "The barrier for holes is the channel's valence edge less the insulator's, and that for electrons is the insulator's conduction edge less the channel's. By our own rule, the glass's valence edge passes over one filled level for every 20 anions, which in oxides usually puts it 0.2 to 0.7 eV under the highest, and with nitrogen can put it further. Its conduction edge passes over up to as many empty levels that are spread over fewer than ten atoms.", "run_times": ["r²SCAN and HSE06 on the channel in our DFT code, 2 runs (3 to 12 atoms): 8 to 30 s each on 16 vCPUs (AMD EPYC, Intel Xeon).", "melt, quench and vibrations of the glass with PET-MAD, 6 runs (105 atoms): 2,198 to 2,518 s each on 4 vCPUs (AMD EPYC).", "r²SCAN relaxation of the glass in our DFT code, 6 runs (105 atoms): 183 to 1,029 s each on 16 vCPUs (AMD EPYC, Intel Xeon).", "levels of the glass in our DFT code, once with HSE06 and twice with dielectric-dependent PBE0, 6 runs (105 atoms): 328 to 604 s each on 16 vCPUs (AMD EPYC, Intel Xeon).", "melt and quench of the film with PET-MAD, 16 runs (122 atoms): 1,576 to 4,232 s each on 4 vCPUs (AMD EPYC).", "relaxation of the sheet on the film with PET-MAD and D3, 16 runs (158 atoms): 434 to 843 s each on 4 vCPUs (AMD EPYC).", "r²SCAN+rVV10 relaxation of the stack in our DFT code, 16 runs (158 atoms): 72 to 212 s each on 16 vCPUs (AMD EPYC, Intel Xeon)."]}